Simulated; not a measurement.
{"formula": "Co2InBr8", "space_group": "C2/m", "property": "relaxed structure and formation energy", "method": {"name": "r²SCAN+U+rVV10 (U = 2.3 eV on Co)", "program": "dft", "known_error": "On oxides and halides with a U in our tests, it missed measured formation enthalpies by 0.03 eV per atom and volumes by 2% on average. Its competing phases and elements may have used any of our builds. Put on one zero, their energies agreed within 0.13 meV per atom in nine of ten, but about one magnetic run in fifty ended in another state."}, "notes": ["A learned potential took the relaxation's first steps, and DFT finished it. No distortion of lower symmetry was looked for, except any that an order of spins or orbitals brings, so the crystal may be unstable against one.", "The hull is built from a list of measured and predicted phases of these elements, in the same method. Most of those were relaxed by a learned potential and then loosely by DFT, which in a few left the potential's cell as it was.", "The energies of the metals with a U, and of O₂, F₂ and Cl₂, each have a shift that is fitted to measured formation enthalpies.", "A label such as Br1 counts that element's sites, in the structure's order.", "The formation energy is relative to Co's fitted energy, fcc In and solid Br₂.", "Our list of phases has no other structure of this formula, so none was compared.", "Its gap is called direct or indirect in the zone of the magnetic cell, which is twice as large as the crystal's primitive cell and folds its bands.", "In our tests on five chlorides and bromides, the gap in r²SCAN with a U was up to 1.5 eV too narrow.", "r²SCAN+U+rVV10 can choose the wrong magnetic order, or give one to a crystal that really has none."], "caution": "Some of these results are doubtful; see the notes after them.", "structure": {"cell": {"a": 13.932, "b": 7.251, "c": 6.431, "beta": 92.6}, "sites": [["Co", "4i", 0.169, 0, 0.609], ["In", "2a", 0, 0, 0], ["Br", "4i", 0.1723, 0, 0.2376], ["Br", "4i", 0.3298, 0, 0.7265], ["Br", "8j", 0.0773, 0.2502, 0.756]], "relaxed_in": "r²SCAN+U+rVV10 (U = 2.3 eV on Co)", "before_relaxation": {"source": "a calculated one from the Alexandria database", "space_group": "C2/m", "cell": {"a": 13.842, "b": 9.018, "c": 6.54, "beta": 92.02}, "sites": [["Co", "4i", 0.178, 0, 0.6092], ["In", "2a", 0, 0, 0], ["Br", "4i", 0.1704, 0, 0.2486], ["Br", "4i", 0.3358, 0, 0.7154], ["Br", "8j", 0.0889, 0.1995, 0.7593]]}}, "values": {"formation_energy_eV_per_atom": -0.619, "energy_above_hull_meV_per_atom": 117, "band_gap_eV": 0.16, "gap_is_direct": false, "least_direct_gap_eV": 0.31, "density_g_per_cm3": 4.46, "volume_Å3_per_atom": 29.5, "magnetic_order": "antiferromagnetic", "kind_of_order_is_decided_in_this_method": true, "net_moment_μB_per_formula_unit": 0.0, "dimensions_of_bonding": 1, "is_polar": false, "nearest_neighbours_Å": {"Co–Br": 2.33, "In–Br": 2.66}, "neighbours": {"Co": "4 Br (1 at 2.33, 1 at 2.39 and 2 at 2.43 Å) [CoBr₄ tetrahedron, angles 96 to 115°]", "In": "6 Br (4 at 2.66 and 2 at 2.79 Å) [InBr₆ octahedron, angles 86 to 94°]", "Br1": "1 Co at 2.39 Å and 1 In at 2.79 Å (Co–Br–In 119°)", "Br2": "1 Co at 2.33 Å", "Br3": "1 Co at 2.43 Å and 1 In at 2.66 Å (Co–Br–In 87°)"}, "shortest_distances_of_other_pairs_Å": {"Co–In": 3.52}, "lowest_mixture_of_other_formulas": [{"formula": "CoBr2", "space_group": "P-3m1", "share_of_atoms": 0.545, "formation_energy_eV_per_atom": -0.679, "structure_is_from": "the Materials Project"}, {"formula": "InBr3", "space_group": "C2/m", "share_of_atoms": 0.364, "formation_energy_eV_per_atom": -1.007, "structure_is_from": "the Materials Project"}, {"formula": "Br2", "share_of_atoms": 0.091}], "energy_above_that_mixture_meV_per_atom": 117}, "notes_on_the_results": {"notes": ["The crystal's relaxation moved far from the starting structure.", "Through its 4 Br, Co shares an edge with 1 In, and a corner with 1 In. Through its 6 Br, In shares edges with 2 Co, and corners with 2 Co.", "The strongest bonds, judged by their lengths, form chains, and the shortest contact between those is Br–Br at 3.62 Å.", "In its magnetic order, a distortion strains the crystal by up to 0.7% and shifts atoms by up to 0.06 Å, which is averaged out in the structure that is given.", "Occupations of the d shells' natural orbitals, out of 1 for each spin, with U = 2.3 eV on Co: Co, majority 1.00 × 4, 0.99 and minority 0.99, 0.93, 0.16, 0.13, 0.11.", "The electrons with a U may settle in several states, and this is the lowest that a search found in this cell."]}, "run_times": {"relaxation_and_ground_state": ["The learned potential PET-OMat, first guess at the structure, which DFT may not use (11 atoms): 14 s on 4 vCPUs (AMD EPYC).", "r²SCAN+U+rVV10 single point, 4 runs (11 atoms): from 15 s (24 k-points, spin-polarised) to 37 s (36 k-points, spin-polarised) on 4 vCPUs (Intel Xeon), summing to 1.9 min.", "r²SCAN+U+rVV10 single point, 28 runs (spin-polarised): from 12 s (11 atoms, 36 k-points) to 54 s (11 atoms, 128 k-points, light settings) on 16 vCPUs (Intel Xeon), summing to 11 min.", "r²SCAN+U+rVV10 search for the lowest filling of the orbitals, 3 runs (spin-polarised, light settings): from 1.7 min (22 atoms, 6 k-points) to 7.2 min (11 atoms, 9 k-points) on 4 vCPUs (Intel Xeon), summing to 12 min.", "r²SCAN+U+rVV10 relaxation, 11 runs (spin-polarised): from 49 s (11 atoms, 96 k-points, 11 steps) to 3.0 min (22 atoms, 60 k-points, 7 steps) on 16 vCPUs (Intel Xeon), summing to 20 min.", "r²SCAN+U+rVV10 single point with band energies, 2 runs (22 atoms, 192 k-points, spin-polarised): 2.3 min (bands at 66 k-points) and 2.8 min (bands at 155 k-points) on 16 vCPUs (Intel Xeon).", "Together these used 11 vCPU-hours."]}}